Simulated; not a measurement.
{"formula": "CuInS2", "space_group": "I-42d", "property": "second-order optical susceptibility", "method": {"name": "r²SCAN perturbation theory to third order, for the electrons at low frequency with the ions held", "program": "The DFT code, with our own scripts for the figures over directions", "known_error": "The error of these figures isn't known, since our tests against measurement counted no such run."}, "notes": ["The response has local fields but no excitons, and keeps r²SCAN's own gap, which is about 0.4 eV on its k-mesh, though a mesh can miss the band edges.", "Where copper's 3d shell is filled, it lies too high in r²SCAN, which tends to make the gap far too narrow, so the electrons' response may be several times too large.", "A direction in square brackets is a lattice vector's.", "The remaining notes are on the crystal's structure and ground state.", "r²SCAN puts Cu's and Ag's filled d levels too high, so such a compound's gap is typically 0.6 to 1.1 eV too narrow, and can close."], "caution": "Some of these results are doubtful; see the notes after them.", "structure": {"cell": {"a": 5.521, "c": 11.132}, "sites": [["Cu", "4a", 0, 0, 0], ["In", "4b", 0, 0, 0.5], ["S", "8d", 0.2217, 0.25, 0.125]], "relaxed_in": "r²SCAN", "starting_structure": "a measured one from the Crystallography Open Database"}, "values": {"powder_d_pm_per_V": null, "largest_d_with_pump_and_harmonic_polarised_alike_pm_per_V": null}, "ground_state": {"method": "r²SCAN", "program": "dft", "energy_above_hull_meV_per_atom": 0, "magnetic_order": "none"}, "notes_on_the_results": {"notes": ["This run failed a check, so its figures are only in these notes, as calculated, and aren't given as values. In r²SCAN the least direct gap is only 0.36 eV, which is too small for us to rely on a response of third order.", "d = χ⁽²⁾/2 in pm/V, with x, y and z along a, b and c: d₁₄ = −15.9, and symmetry gives the rest.", "Kurtz and Perry's root mean square over orientations, as for a powder, is 13.4 pm/V. With the pump and its harmonic polarised alike, d reaches 18.3 pm/V, along [221].", "The electrons' refractive index at low frequency is 3.051 for light polarised across c and 3.005 along it. Miller's ratio, the powder's d over the cube of the mean susceptibility of 8.21, is 0.024 pm/V. The run bounds its own numerical error at 0.23 pm/V in an entry of d."]}, "run_times": {"this_property": ["r²SCAN DFPT Raman tensors and χ⁽²⁾ with their ground state (8 atoms, 4×4×4 k-mesh, 1,200-point k-mesh for the field's response in a reduced basis): 70 min on 16 vCPUs (Intel Xeon)."]}}